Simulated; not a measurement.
{"formula": "RbMnCl3", "space_group": "Pm-3m", "property": "surface energy and band edges", "of": {"face": "(1 0 0)", "termination": "half a plane of RbCl, with MnCl2 at 2.54 Å beneath it as cut"}, "method": {"name": "r²SCAN+U (U = 1.7 eV on Mn) on a slab, with HSE06 for the band edges that are marked so", "program": "dft", "known_error": "Magnets with a gap are untested, and on ten faces of other crystals ionisation energies were on average 0.8 eV too low in r²SCAN and 0.4 eV off in HSE06, and up to 1.7 and 1.1 too low. No slab in those tests had a U."}, "notes": ["The slab was started in the crystal's magnetic order, and no other was tried at the face.", "The band edges are the crystal's own, and leave out the face's states in the gap.", "The moments are sizes, for each element's outermost atoms, however deep those lie. Each is within a sphere whose radius is about 0.4 of its atom's shortest bond, so a change in that bond at the face changes the value by that alone.", "The cut leaves half of one plane on each side, and a face that ends in a whole plane can have very different values.", "The cut breaks 23.3 Rb–Cl (3.59 Å) and 3.9 Mn–Cl (2.54 Å) bonds per nm², for the two new faces together.", "With a U, the d or f electrons at a face may have several states, and no other was sought.", "The slab is bare and stoichiometric. A learned potential (PET-OMat) chose its cut and starting positions, from which r²SCAN+U relaxed it, with its middle held. A reconstruction may have been missed.", "The remaining notes are on the crystal's structure and ground state.", "In our tests on five chlorides and bromides, the gap in r²SCAN with a U was up to 1.5 eV too narrow.", "r²SCAN+U can choose the wrong magnetic order, or give one to a crystal that really has none."], "values": {"surface_energy_J_per_m2": 0.35, "ionisation_energy_eV": 6.34, "electron_affinity_eV": 1.65, "ionisation_energy_hse06_eV": 6.86, "electron_affinity_hse06_eV": 1.5, "gap_at_face_eV": 4.06, "filled_surface_states_above_valence_top_eV": 0.43, "empty_surface_states_below_conduction_bottom_eV": 0.19, "tensile_surface_stress_averaged_over_directions_N_per_m": 0.3, "outer_atoms_move_out_from_slab_middle_A": {"Rb": -0.32, "Cl": 0.02}, "moment_within_spheres_of_topmost_atoms_μB": {"Mn": 4.38}, "their_moment_within_spheres_in_the_crystal_μB": {"Mn": 4.47}}, "structure": {"cell": {"a": 5.071}, "sites": [["Rb", "1a", 0, 0, 0], ["Mn", "1b", 0.5, 0.5, 0.5], ["Cl", "3c", 0, 0.5, 0.5]], "relaxed_in": "r²SCAN+U (U = 1.7 eV on Mn)", "starting_structure": "a calculated one from the Materials Cloud three-dimensional crystals database, as copied in the data set Massive Atomic Diversity", "slab": {"atoms": 40, "thickness_A": 20.3, "surface_cell": {"a": 7.17, "b": 7.17, "gamma": 90.0}}}, "ground_state": {"method": "r²SCAN+U", "program": "dft", "energy_above_hull_meV_per_atom": 0, "magnetic_order": "antiferromagnetic"}, "notes_on_the_results": {"notes": ["Another cut of this face gives 0.25 J/m², as the mean of its two sides."]}, "run_times": {"this_property": ["The learned potential PET-OMat, first guess at the structure, which DFT may not use (10 atoms): 13 s on 4 vCPUs (AMD EPYC).", "The learned potential PET-OMat, screening and relaxations of candidate slabs, 3 runs (at most 96 atoms): from 62 s (1 face) to 3.1 min (7 faces) on 16 vCPUs, summing to 6.0 min.", "r²SCAN+U relaxation in a fixed cell, 8 runs (spin-polarised, cell with vacuum): from 14 s (30 atoms, 9 k-points, 4 steps) to 3.6 min (80 atoms, 4 k-points, 8 steps) on 16 vCPUs, summing to 6.9 min.", "r²SCAN+U single point, 10 runs (spin-polarised, cell with vacuum): from 8 s (30 atoms, 9 k-points) to 82 s (50 atoms, 6 k-points) on 16 vCPUs, summing to 5.2 min.", "r²SCAN+U single point, 6 runs (spin-polarised): from 11 s (10 atoms, 72 k-points) to 59 s (30 atoms, 4 k-points, cell with vacuum) on 4 vCPUs (Intel Xeon), summing to 3.1 min.", "r²SCAN+U single point with band energies, 4 runs (spin-polarised, cell with vacuum): from 41 s (40 atoms, 9 k-points, bands at 10 k-points) to 2.5 min (80 atoms, 6 k-points, bands at 17 k-points) on 16 vCPUs, summing to 6.3 min.", "r²SCAN+U single point with band energies (10 atoms, 3×3×3 k-mesh, bands at 1 k-point, spin-polarised): 6 s on 4 vCPUs (Intel Xeon).", "HSE06 single point with band energies (10 atoms, 3×3×3 k-mesh, bands at 2 k-points, spin-polarised): 9 s on 16 vCPUs (AMD EPYC).", "HSE06 single point, 4 runs (spin-polarised, cell with vacuum): from 38 s (30 atoms, 4 k-points) to 98 s (50 atoms, 2 k-points) on 16 vCPUs (AMD EPYC), summing to 4.4 min.", "Together these used 7.9 vCPU-hours.", "These runs were for 4 cuts of its faces together."]}}